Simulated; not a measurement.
{"formula": "PbBi2S4", "space_group": "Pnma", "property": "the elastic constants, and the bulk, shear and Young's moduli", "method": {"name": "small strains, starting from the crystal as relaxed in rev-vdW-DF2", "program": "VASP 6.6.1", "run_in": "rev-vdW-DF2", "as_run": ["VASP strained the relaxed crystal, in rev-vdW-DF2."], "in_general": "The cell is strained slightly along each independent direction, its atoms are relaxed, and the elastic constants are read from the stresses, in the ground state's own method and magnetic order. The moduli are Hill's means for a dense polycrystal at 0 K. They say how a perfect crystal gives at first, and nothing of when it yields or breaks. Our DFT code, VASP or ABINIT gives the forces and stresses, and our own scripts fit the constants to them. Outside our DFT code they also relax the atoms, and they correct VASP's stress for its cutoff."}, "notes": ["VASP strained the relaxed crystal, in rev-vdW-DF2."], "values": {"bulk_modulus_in_GPa": 52, "shear_modulus_in_GPa": 26, "Young's_modulus_in_GPa": 67}, "structure": {"cell": {"a": 11.75, "b": 4.093, "c": 14.596}, "sites": [["Pb", "4c", 0.2496, 0.25, 0.1524], ["Bi", "4c", 0.0661, 0.25, 0.8911], ["Bi", "4c", 0.104, 0.25, 0.4033], ["S", "4c", 0.0171, 0.25, 0.214], ["S", "4c", 0.0544, 0.25, 0.5916], ["S", "4c", 0.2627, 0.25, 0.7999], ["S", "4c", 0.3349, 0.25, 0.5126]], "relaxed_in": "rev-vdW-DF2", "starting_structure": "a measured one from the Crystallography Open Database"}, "notes_on_the_results": {"notes": ["Elastic constants in GPa (atoms relaxed under strains of about 1%, x along a and y in the plane of a and b): C₁₁ = 75.3, C₁₂ = 34.8, C₁₃ = 29.6, C₂₂ = 91.1, C₂₃ = 43.9, C₃₃ = 86.0, C₄₄ = 37.2, C₅₅ = 23.6, C₆₆ = 24.9.", "A polycrystal, by Hill's mean: bulk modulus 51.6 GPa, shear modulus 26.3 GPa, Young's modulus 67.4 GPa, Poisson's ratio 0.28."]}, "run_times": {"this_calculation": ["The learned potential PET-OMat, finite-difference Hessian to precondition DFT's relaxation, 7 runs (28 atoms): 10 to 12 s each on 4 vCPUs (Intel Xeon), summing to 76 s.", "VASP, rev-vdW-DF2 relaxation in a fixed cell for the elastic constants, 7 runs (28 atoms, 32 k-points): from 8.3 min (3 steps) to 16 min (4 steps) on 32 vCPUs (AMD EPYC), summing to 83 min.", "Together these used 44 vCPU-hours."]}}